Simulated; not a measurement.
{"formula": "TiIrZn", "space_group": "P-3m1", "property": "electric field gradients and quadrupole couplings", "method": {"name": "r²SCAN", "program": "dft", "known_error": "These runs use's own PAW data, which differ from the ground state's."}, "notes": ["The gradients are for atoms at rest. Vzz is the tensor's principal value of largest size. A coupling is the size of eQVzz/h, for the isotope's tabulated quadrupole moment Q (Stone, IAEA, INDC(NDS)-0833, 2021). A site's number counts its element's sites in the structure's order.", "Spin–orbit coupling is left out, which can move the gradients at and beside Ir. In our tests it moved some heavy elements' by next to nothing, and Bi's in Bi₂Se₃ by over half."], "caution": "Some of these results are doubtful; see the notes after them.", "structure": {"cell": {"a": 4.361, "c": 5.295}, "sites": [["Ti", "2d", "1/3", "2/3", 0.1845], ["Ir", "2d", "1/3", "2/3", 0.6981], ["Zn", "1a", 0, 0, 0], ["Zn", "1b", 0, 0, 0.5]], "relaxed_in": "r²SCAN", "starting_structure": "a calculated one from the Open Quantum Materials Database"}, "values": {"sites": {"Ti": {"Vzz_1e21_V_per_m2": -0.55, "asymmetry": 0.0, "isotope": "49Ti", "quadrupole_coupling_size_MHz": 3.27, "highest_NQR_line_MHz": 0.7}, "Ir": {"Vzz_1e21_V_per_m2": 5.26, "asymmetry": 0.0, "Vzz_axis": "along c (towards a neighbouring Ti)", "isotope": "191Ir", "quadrupole_coupling_size_MHz": 104, "highest_NQR_line_MHz": 51.9}, "Zn1": {"Vzz_1e21_V_per_m2": 1.4, "asymmetry": 0.0, "isotope": "67Zn", "quadrupole_coupling_size_MHz": 4.12, "highest_NQR_line_MHz": 1.24}, "Zn2": {"Vzz_1e21_V_per_m2": 3.79, "asymmetry": 0.0, "isotope": "67Zn", "quadrupole_coupling_size_MHz": 11.2, "highest_NQR_line_MHz": 3.35}}}, "ground_state": {"method": "r²SCAN", "program": "dft", "energy_above_hull_meV_per_atom": 0, "magnetic_order": "none"}, "notes_on_the_results": {"notes": ["By Löwdin's projections in the DFT code, Ir's d orbitals hold 8.13 electrons, and dxy + dx²−y² − (dxz + dyz)/2 − dz² is +0.08, with z along the axis of Vzz. These counts move charge from anions to cations, so they compare only between sites with like neighbours, and to about 0.03 electron. A positive imbalance makes Vzz more positive, but uneven p orbitals, which aren't counted, often outweigh it.", "The gradient at Ir is less sure than the known error says.", "At Ti, Zn1 and Zn2, a coarser mesh of k-points may change the gradient by up to a quarter, or by 0.04 × 10²¹ V/m² where it is small."]}, "run_times": {"this_property": ["r²SCAN single point with electric field gradients (6 atoms, 5,808 k-points): 61 s on 4 vCPUs (Intel Xeon).", "r²SCAN single point with electric field gradients on a coarser k-mesh as a check (6 atoms, 2,304 k-points): 35 s on 4 vCPUs (Intel Xeon).", "r²SCAN single point (6 atoms, 1,152 k-points): 19 s on 4 vCPUs (AMD EPYC).", "Together these used 7.7 vCPU-minutes."]}}